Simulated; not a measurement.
{"series": "Knocking H, kicked with any ligands of its own, off bare Ru(0001), along the normal, after a modification (added H)", "what_changes": "the coverage, and with it the site", "about": "These values are gathered from the members' own records, and the series may have further members that aren't given here. A pair of members is compared in the methods that have both. The methods disagree on it if two put it in opposite orders, each by more than any stated margin, and it's otherwise too close to tell if one is within that margin. Signs are counted likewise. A percentage is null where the mean size is within the margin. Agreement between methods doesn't show that they're right.", "quantities": [{"quantity": "the least kick that takes it off, in eV", "methods_and_checks": ["Molecular dynamics in r²SCAN in VASP, on few k-points, with each threshold found to within 3%. Where surfaces are compared, each has one site, chosen for its few bonds to the host, and beside a foreign atom if any is. It needn't be the easiest site. A group's atoms all get the same velocity, and the threshold for a recoil of just one of them could be quite different. A sample was searched again in other functionals. Three thresholds in r²SCAN were checked against electron-beam damage. A threshold's largest part is the energy to free an atom, which was checked by 24 elements' cohesive energies, without zero-point or spin–orbit terms. In r²SCAN those are a mean of 0.36 eV (6%) off, and the differences between elements 0.51 eV (25%), of which 94% have the right sign. The three thresholds meet the marks that were set beforehand, but those differences miss theirs, of 20%, so a comparison between elemental solids is rough."], "members": [{"member": "1 in the cell, or 1.3 per nm²: H from atom 60, with 3 bonds to Ru", "r²SCAN": 2.99}, {"member": "3 in the cell, or 4.0 per nm²: H from atom 36, with 3 bonds to Ru", "r²SCAN": 3.03}, {"member": "4 in the cell, or 5.3 per nm²: H from atom 60, with 3 bonds to Ru", "r²SCAN": 2.96}]}, {"quantity": "the frozen removal energy, in eV", "methods_and_checks": ["In VASP, on few k-points. The energy to take the kicked atoms far away with every atom frozen, theirs and the slab's, as single points on the r²SCAN structure. The slab and the free atoms are each neutral, and each the lowest that a few starting spins led to. The other methods start from r²SCAN's electronic states, and only rVV10 has long-range dispersion. Nothing relaxes, so it's more than a desorption energy. It can't be measured."], "members": [{"member": "1 in the cell, or 1.3 per nm²: H from atom 60, with 3 bonds to Ru", "r²SCAN": 2.99, "r²SCAN+rVV10": 3.03, "PBEsol": 3.13, "RPBE": 2.72}, {"member": "3 in the cell, or 4.0 per nm²: H from atom 36, with 3 bonds to Ru", "r²SCAN": 3.02, "r²SCAN+rVV10": 3.06, "PBEsol": 3.16, "RPBE": 2.75}, {"member": "4 in the cell, or 5.3 per nm²: H from atom 60, with 3 bonds to Ru", "r²SCAN": 2.94, "r²SCAN+rVV10": 2.99, "PBEsol": 3.09, "RPBE": 2.67}], "agreement": {"margin": 0.1, "all methods": {"on_each_member's_sign": {"agree": 3, "disagree": 0}, "on_each_pair's_order": {"agree": 0, "disagree": 0, "too_close_to_tell": 3}}, "r²SCAN+rVV10 against r²SCAN": {"on_each_member's_sign": {"agree": 3, "disagree": 0}, "on_each_pair's_order": {"agree": 0, "disagree": 0, "too_close_to_tell": 3}, "mean_difference": 0.0433, "mean_absolute_difference_as_percent_of_the_mean_size": 1.5, "mean_absolute_difference_in_changes_between_members_as_percent_of_their_mean_size": null}, "PBEsol against r²SCAN": {"on_each_member's_sign": {"agree": 3, "disagree": 0}, "on_each_pair's_order": {"agree": 0, "disagree": 0, "too_close_to_tell": 3}, "mean_difference": 0.143, "mean_absolute_difference_as_percent_of_the_mean_size": 4.8, "mean_absolute_difference_in_changes_between_members_as_percent_of_their_mean_size": null}, "RPBE against r²SCAN": {"on_each_member's_sign": {"agree": 3, "disagree": 0}, "on_each_pair's_order": {"agree": 0, "disagree": 0, "too_close_to_tell": 3}, "mean_difference": -0.27, "mean_absolute_difference_as_percent_of_the_mean_size": 9.1, "mean_absolute_difference_in_changes_between_members_as_percent_of_their_mean_size": null}}}]}